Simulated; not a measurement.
{"material": "amorphous SiO₂/largely crystalline HfO₂ with an oxide layer of 75% Al and 25% Nb", "family": "dipole layers between amorphous silica and largely crystalline hafnia", "design": {"dopant": "Nb", "codopant": "Al", "share": 75}, "added_cations_1e14_per_cm2": {"Al": 5.44, "Nb": 1.81}, "method": "Learned potentials made this structure. NEP89 quenched the two films, and PET-MAD relaxed them, and then, with every mass set to 25 u, melted the middle of the stack at 5000 K, held it at 3200 K for 4.5 ps, cooled it to 1400 K in 9 ps and then to 100 K, and relaxed it. r²SCAN at 500 eV (PAW, Γ point, dipole correction) then relaxed it for up to 12 steps, towards 0.12 eV/Å. Atoms tagged 0 stayed where the potentials put them, and those tagged 2 moved as one body. The undoped stacks' and crystalline oxides' values were calculated beforehand in the DFT code, with the same PAW files. A threshold shift is the vacuum step of a blank, which is the same stack with a layer of HfO₂, less this stack's.", "check_against_measurements": "This method missed its check: for six elements, differences between mean shifts were 0.32 V off, where 0.25 was allowed and predicting no change gives 0.44. That supports a large change's direction, and not its size. The other quantities are unchecked. Measured with Al alone, in other stacks: +40 mV for each 10¹⁴/cm² (Suarez-Segovia et al., IEEE Electron Device Letters), and +0.12 V for 0.56 nm of its oxide (Zheng et al., IEEE Transactions on Electron Devices, 2022). No measured shift was compared for Nb.", "limits": "There is no silicon channel, gate metal or fixed charge, and the layer was put at the interface by hand. The potentials have no explicit long-range electrostatics. PET-MAD's energies favour large dipoles more than r²SCAN's do, so it probably exaggerates differences between layers. The slab's free faces can set its gap. The melt's height is fixed by an assumed volume for each oxide, which the added thickness mostly repeats.", "note": "This is one small glass. Its step scatters from glass to glass by 0.6 to 1.2 V, depending on the layer, so only the mean of many is a prediction. A state's shares are as the DFT code divides it among the atoms, and another division would give other shares.", "zero_of_the_shifts": "The blank only adds HfO₂ to HfO₂, which should shift nothing, yet its vacuum step lies 0.26 ± 0.05 V from that of the stack with no layer, for an unknown cause. So the zero of these shifts is unsure by about that much, and those from the blank were mostly more negative than the measured ones.", "threshold_shift_of_all_cells_V": {"mean": 0.291, "standard_error": 0.074, "cells": 128, "mean_from_the_stack_with_no_layer": 0.556}, "r2SCAN": {"vacuum_step_hafnia_less_silica_eV": -2.038, "slab_gap_eV": 3.81, "highest_filled_state_shares": {"O": 0.96, "Si": 0.03, "Hf": 0.0, "Al": 0.01, "Nb": 0.0}, "lowest_empty_state_shares": {"O": 0.35, "Si": 0.0, "Hf": 0.04, "Al": 0.02, "Nb": 0.58}, "threshold_shift_V": 1.022, "largest_force_left_eV_per_angstrom": 0.071, "dopants": {"Al": {"effective_coordination_number": 4.2, "oxygen_bond_angstrom": 1.782, "share_of_its_oxygens_on_Si": 0.45, "share_of_its_oxygens_on_Hf": 0.5}, "Nb": {"effective_coordination_number": 4.37, "oxygen_bond_angstrom": 1.892, "share_of_its_oxygens_on_Si": 0.2, "share_of_its_oxygens_on_Hf": 0.5}}, "Si_O_Si_bridges": 42, "oxygens_on_one_Si": 13, "O_O_bonds": 0}, "structure_from_the_learned_potentials": {"cell_angstrom": [10.5, 10.5, 29.0], "elements": "O Si O O O Si Si Si Si O O Si O O O O Si O O O O O O Si O Si O O O O O Si O O O O Si O O Si O O Si O Si Si O O O Si Si Si Si O Si Si O Si O O O Si Si O O O O O O O O O O Hf O O O Hf Hf Hf O O O Hf O O O O Hf Hf Hf Hf O Hf Hf O O O O O Hf Hf O O O Hf Hf Hf O O O O O O O Hf O O O O O O O Hf O O Hf Hf Hf O O Hf O O O O Hf O O O O O O Hf Al O O O O O Al O O O Al Al O Al O O O O Nb Nb Al O", "tags": "1001110111111100000110001101011101111010101110000101000111010000011100012222111221212111111121221122212122212222111211122112121221112211221122121111111111111111111111", "positions_angstrom": [[4.736, 8.109, 12.338], [4.524, 10.298, 5.956], [1.972, 4.996, 6.502], [3.497, 0.067, 10.007], [2.122, 2.188, 9.733], [4.027, 1.509, 13.619], [3.104, 3.962, 7.072], [9.721, 5.561, 13.174], [5.755, 8.717, 11.266], [0.516, 8.067, 10.853], [9.988, 4.59, 11.918], [0.669, 8.109, 12.49], [3.113, 1.309, 12.266], [7.743, 2.645, 10.184], [4.598, 0.019, 7.594], [3.506, 0.895, 5.293], [0.924, 6.164, 6.967], [7.426, 4.479, 6.349], [9.435, 8.549, 8.666], [1.886, 4.266, 11.004], [6.208, 10.185, 11.781], [1.912, 10.171, 6.897], [0.801, 6.593, 8.536], [9.848, 1.529, 6.3], [0.416, 6.654, 13.226], [7.889, 6.447, 11.228], [3.828, 8.836, 5.732], [8.149, 1.298, 12.32], [4.62, 3.964, 6.405], [1.181, 3.306, 13.419], [2.081, 8.703, 12.843], [10.271, 7.438, 9.543], [3.237, 8.404, 8.25], [1.318, 3.186, 16.006], [3.458, 7.89, 15.149], [6.021, 8.484, 16.194], [3.294, 1.498, 10.669], [7.57, 10.186, 7.549], [5.617, 1.708, 13.289], [2.565, 8.672, 6.776], [10.329, 2.223, 11.211], [9.697, 3.078, 6.707], [6.8, 0.645, 12.927], [7.06, 7.794, 11.137], [3.736, 6.435, 15.799], [2.15, 1.126, 6.176], [9.974, 0.565, 7.613], [9.91, 5.659, 6.583], [6.497, 2.114, 6.936], [2.903, 3.655, 9.869], [7.138, 0.727, 6.366], [8.816, 1.634, 10.88], [8.919, 4.444, 7.055], [8.658, 4.427, 8.673], [4.135, 9.626, 8.879], [7.358, 4.092, 9.583], [5.294, 8.871, 9.71], [0.666, 3.5, 11.838], [6.092, 4.233, 8.551], [10.086, 9.099, 13.266], [2.488, 2.455, 7.072], [8.942, 10.105, 8.431], [6.124, 3.7, 7.008], [1.508, 7.546, 6.293], [8.492, 1.073, 5.521], [7.061, 5.136, 10.775], [8.866, 0.314, 9.914], [9.128, 6.523, 10.198], [3.309, 4.565, 8.537], [6.03, 0.002, 5.42], [0.724, 1.404, 5.443], [4.24, 2.868, 10.478], [3.58, 2.721, 21.889], [5.33, 3.838, 22.171], [0.083, 5.248, 21.689], [5.323, 5.209, 23.64], [5.187, 6.595, 19.806], [7.092, 0.258, 19.628], [7.03, 5.356, 19.492], [7.083, 1.255, 23.28], [7.08, 10.498, 21.698], [2.877, 1.225, 17.96], [1.829, 10.458, 23.652], [5.496, 2.687, 17.86], [7.077, 7.972, 21.881], [5.305, 9.329, 20.024], [1.852, 9.784, 20.041], [1.877, 6.416, 19.387], [3.359, 0.022, 16.172], [3.641, 0.056, 19.498], [0.163, 5.503, 19.617], [1.755, 2.985, 17.972], [3.568, 5.249, 21.689], [8.989, 2.735, 18.433], [8.833, 3.836, 22.174], [8.826, 5.211, 23.641], [10.169, 1.345, 14.378], [4.053, 10.309, 14.187], [8.835, 10.459, 23.65], [5.33, 10.459, 23.653], [5.327, 9.089, 22.181], [3.578, 5.34, 19.422], [3.577, 10.497, 21.697], [3.821, 9.342, 17.87], [0.082, 2.722, 21.891], [3.573, 6.5, 23.274], [1.83, 3.839, 22.177], [10.498, 10.437, 19.529], [0.082, 10.499, 21.693], [0.076, 7.973, 21.884], [5.334, 2.402, 23.7], [1.822, 7.652, 23.704], [8.763, 4.093, 20.04], [8.963, 9.836, 16.106], [3.691, 3.799, 17.975], [3.581, 1.252, 23.28], [7.049, 4.14, 13.94], [8.929, 6.614, 19.319], [5.458, 4.047, 19.862], [1.833, 2.401, 23.707], [5.328, 7.649, 23.702], [9.614, 4.544, 14.465], [5.311, 1.344, 19.461], [7.075, 6.502, 23.27], [9.067, 2.872, 16.22], [7.073, 5.248, 21.685], [5.308, 8.012, 18.364], [8.828, 9.09, 22.177], [0.082, 1.25, 23.281], [3.987, 6.572, 17.436], [7.218, 9.189, 18.252], [6.963, 10.29, 16.278], [7.084, 2.723, 21.886], [8.823, 7.652, 23.701], [3.182, 1.834, 15.029], [1.889, 3.909, 19.958], [1.826, 9.09, 22.177], [3.576, 7.972, 21.89], [5.236, 0.889, 16.637], [7.282, 3.958, 17.928], [1.827, 5.21, 23.651], [8.831, 2.402, 23.707], [8.731, 9.322, 20.166], [0.076, 6.504, 23.274], [8.764, 8.265, 18.73], [5.866, 3.496, 15.979], [8.354, 6.336, 12.789], [8.043, 5.995, 15.799], [7.168, 10.473, 14.339], [2.817, 5.217, 15.357], [5.355, 4.225, 14.407], [1.432, 10.045, 15.756], [7.394, 1.359, 17.812], [8.799, 1.321, 19.895], [6.567, 6.837, 16.073], [3.635, 8.67, 13.545], [0.016, 4.207, 18.126], [10.435, 3.0, 14.919], [6.715, 6.602, 17.845], [10.256, 8.994, 18.254], [3.991, 3.523, 13.623], [5.27, 5.956, 15.169], [7.794, 4.175, 15.631], [10.298, 10.116, 14.867], [2.532, 3.589, 14.677], [0.28, 1.605, 18.379]]}, "structure_after_r2SCAN": {"cell_angstrom": [10.5, 10.5, 29.0], "elements": "O Si O O O Si Si Si Si O O Si O O O O Si O O O O O O Si O Si O O O O O Si O O O O Si O O Si O O Si O Si Si O O O Si Si Si Si O Si Si O Si O O O Si Si O O O O O O O O O O Hf O O O Hf Hf Hf O O O Hf O O O O Hf Hf Hf Hf O Hf Hf O O O O O Hf Hf O O O Hf Hf Hf O O O O O O O Hf O O O O O O O Hf O O Hf Hf Hf O O Hf O O O O Hf O O O O O O Hf Al O O O O O Al O O O Al Al O Al O O O O Nb Nb Al O", "tags": "1001110111111100000110001101011101111010101110000101000111010000011100012222111221212111111121221122212122212222111211122112121221112211221122121111111111111111111111", "positions_angstrom": [[4.852, 8.139, 12.277], [4.524, 10.298, 5.956], [1.972, 4.996, 6.502], [3.483, 0.05, 10.002], [2.096, 2.196, 9.685], [4.02, 1.562, 13.492], [3.104, 3.962, 7.072], [9.747, 5.614, 13.068], [5.822, 8.763, 11.171], [0.554, 8.099, 10.772], [9.94, 4.619, 11.818], [0.726, 8.123, 12.389], [3.046, 1.322, 12.198], [7.69, 2.665, 10.165], [4.598, 0.019, 7.594], [3.506, 0.895, 5.293], [0.924, 6.164, 6.967], [7.426, 4.479, 6.349], [9.435, 8.549, 8.666], [1.847, 4.319, 10.902], [6.186, 10.287, 11.583], [1.912, 10.171, 6.897], [0.801, 6.593, 8.536], [9.848, 1.529, 6.3], [0.483, 6.658, 13.106], [7.916, 6.506, 11.17], [3.828, 8.836, 5.732], [8.159, 1.345, 12.268], [4.62, 3.964, 6.405], [1.156, 3.344, 13.269], [2.145, 8.72, 12.688], [10.284, 7.446, 9.508], [3.237, 8.404, 8.25], [1.301, 3.209, 15.811], [3.448, 7.928, 14.986], [5.974, 8.504, 15.958], [3.258, 1.497, 10.611], [7.57, 10.186, 7.549], [5.613, 1.756, 13.162], [2.565, 8.672, 6.776], [10.304, 2.27, 11.082], [9.697, 3.078, 6.707], [6.779, 0.687, 12.771], [7.162, 7.895, 11.057], [3.701, 6.449, 15.581], [2.15, 1.126, 6.176], [9.974, 0.565, 7.613], [9.91, 5.659, 6.583], [6.497, 2.114, 6.936], [2.892, 3.659, 9.837], [7.138, 0.727, 6.366], [8.796, 1.667, 10.814], [8.919, 4.444, 7.055], [8.658, 4.427, 8.673], [4.135, 9.626, 8.879], [7.35, 4.124, 9.576], [5.314, 8.846, 9.638], [0.626, 3.544, 11.706], [6.092, 4.233, 8.551], [10.121, 9.086, 13.154], [2.488, 2.455, 7.072], [8.942, 10.105, 8.431], [6.124, 3.7, 7.008], [1.508, 7.546, 6.293], [8.492, 1.073, 5.521], [7.057, 5.204, 10.744], [8.84, 0.323, 9.897], [9.162, 6.516, 10.161], [3.309, 4.565, 8.537], [6.03, 0.002, 5.42], [0.724, 1.404, 5.443], [4.216, 2.858, 10.443], [3.564, 2.725, 21.614], [5.314, 3.841, 21.896], [0.067, 5.252, 21.414], [5.307, 5.212, 23.365], [5.17, 6.59, 19.565], [7.077, 0.263, 19.368], [7.022, 5.37, 19.218], [7.067, 1.258, 23.005], [7.064, 10.502, 21.423], [2.859, 1.23, 17.762], [1.813, 10.462, 23.377], [5.487, 2.706, 17.632], [7.061, 7.976, 21.606], [5.299, 9.323, 19.77], [1.836, 9.767, 19.783], [1.854, 6.417, 19.125], [3.336, 0.027, 15.978], [3.633, 0.059, 19.254], [0.139, 5.512, 19.343], [1.74, 2.984, 17.742], [3.552, 5.252, 21.414], [8.984, 2.723, 18.189], [8.818, 3.84, 21.899], [8.811, 5.215, 23.366], [10.184, 1.376, 14.164], [4.067, 10.352, 14.035], [8.819, 10.463, 23.375], [5.314, 10.463, 23.379], [5.312, 9.093, 21.906], [3.557, 5.351, 19.145], [3.561, 10.501, 21.422], [3.801, 9.342, 17.643], [0.066, 2.725, 21.616], [3.558, 6.503, 22.999], [1.814, 3.843, 21.902], [10.496, 10.414, 19.247], [0.066, 10.503, 21.418], [0.06, 7.977, 21.609], [5.318, 2.405, 23.425], [1.806, 7.656, 23.429], [8.748, 4.094, 19.782], [8.933, 9.946, 15.94], [3.668, 3.802, 17.72], [3.565, 1.256, 23.005], [7.066, 4.172, 13.754], [8.896, 6.618, 19.044], [5.463, 4.037, 19.571], [1.817, 2.405, 23.432], [5.312, 7.653, 23.427], [9.636, 4.604, 14.361], [5.297, 1.338, 19.228], [7.059, 6.506, 22.995], [9.036, 2.855, 15.986], [7.057, 5.251, 21.41], [5.278, 8.012, 18.122], [8.812, 9.093, 21.902], [0.066, 1.254, 23.006], [3.954, 6.562, 17.218], [7.198, 9.188, 17.997], [6.921, 10.307, 16.054], [7.068, 2.726, 21.612], [8.808, 7.655, 23.426], [3.186, 1.88, 14.901], [1.866, 3.918, 19.704], [1.81, 9.093, 21.902], [3.56, 7.976, 21.615], [5.219, 0.901, 16.445], [7.309, 4.002, 17.652], [1.811, 5.213, 23.376], [8.815, 2.406, 23.432], [8.722, 9.309, 19.89], [0.06, 6.507, 22.999], [8.746, 8.267, 18.447], [5.862, 3.513, 15.759], [8.39, 6.419, 12.73], [8.024, 6.063, 15.571], [7.11, 10.401, 14.125], [2.754, 5.26, 15.14], [5.365, 4.223, 14.187], [1.413, 10.08, 15.581], [7.362, 1.399, 17.591], [8.796, 1.304, 19.64], [6.529, 6.87, 15.812], [3.684, 8.711, 13.402], [-0.002, 4.204, 17.88], [10.422, 3.022, 14.733], [6.675, 6.609, 17.585], [10.248, 8.969, 17.98], [3.972, 3.537, 13.443], [5.228, 5.964, 14.944], [7.799, 4.229, 15.454], [10.283, 10.165, 14.705], [2.514, 3.624, 14.495], [0.269, 1.595, 18.122]]}, "run_times": ["melt and quench of 2 cells with the learned potential PET-MAD, 64 runs (166 atoms): 2,433 to 7,485 s each on 4 vCPUs (AMD EPYC, Intel Xeon).", "r²SCAN relaxation, 128 runs (166 atoms): 93 to 1,123 s each on 16 vCPUs (AMD EPYC, Intel Xeon).", "HSE06 single point, 4 runs (166 atoms): 483 to 681 s each on 16 vCPUs (AMD EPYC)."]}